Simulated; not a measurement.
{"formula": "Sc3ZrO", "space_group": "P4/mmm", "property": "relaxed structure and formation energy", "method": {"name": "r²SCAN", "program": "dft", "known_error": "On compounds other than oxides and halides in our tests, it missed measured formation enthalpies by 0.06 eV per atom and volumes by 1.6% on average. Its competing phases and elements may have used any of our builds. Put on one zero, their energies agreed within 0.13 meV per atom in nine of ten, but about one magnetic run in fifty ended in another state."}, "notes": ["A learned potential took the relaxation's first steps, and DFT finished it. No distortion of lower symmetry was looked for, except any that an order of spins or orbitals brings, so the crystal may be unstable against one.", "The hull is built from a list of measured and predicted phases of these elements, in the same method. Most of those were relaxed by a learned potential and then loosely by DFT, which in a few left the potential's cell as it was.", "In our tests the cohesive energies of 22 transition metals missed by 0.4 eV per atom on average, and a compound carries its elements' errors in proportion.", "The states at the Fermi level are averaged over about 0.1 eV.", "A label such as Sc1 counts that element's sites, in the structure's order.", "The formation energy is relative to hcp Sc (ferromagnetic in r²SCAN, unlike the real metal; the moments lower that metal by about 40 meV per Sc atom), ω-Zr (lower in r²SCAN than its usual form) and O₂ molecules.", "r²SCAN can give a metal moments that are too large, or that the real one lacks, and can choose the wrong order."], "caution": "Some of these results are doubtful; see the notes after them.", "structure": {"cell": {"a": 4.634, "c": 4.398}, "sites": [["Sc", "1a", 0, 0, 0], ["Sc", "2e", 0, 0.5, 0.5], ["Zr", "1c", 0.5, 0.5, 0], ["O", "1b", 0, 0, 0.5]], "relaxed_in": "r²SCAN", "before_relaxation": {"source": "a calculated one from the Alexandria database", "space_group": "Pm-3m", "cell": {"a": 4.531}, "sites": [["Sc", "3c", 0, 0.5, 0.5], ["Zr", "1a", 0, 0, 0], ["O", "1b", 0.5, 0.5, 0.5]]}}, "values": {"formation_energy_eV_per_atom": -1.18, "energy_above_hull_meV_per_atom": 110, "cohesive_energy_eV_per_atom": 5.3, "band_gap_eV": 0.0, "states_at_fermi_level_per_eV_per_atom": 1.02, "unenhanced_sommerfeld_coefficient_mJ_per_K2_per_mol_of_atoms": 2.41, "density_g_per_cm3": 4.26, "volume_Å3_per_atom": 18.89, "magnetic_order": "antiferromagnetic", "kind_of_order_is_decided_in_this_method": true, "net_moment_μB_per_formula_unit": 0.0, "dimensions_of_bonding": 3, "is_polar": false, "nearest_neighbours_Å": {"Sc–O": 2.2, "Sc–Zr": 3.19}, "neighbours": {"Sc1": "2 O at 2.20 Å (180° apart), 8 Sc at 3.19 Å and 4 Zr at 3.28 Å", "Sc2": "2 O at 2.32 Å (180° apart), 8 Sc (4 at 3.19 and 4 at 3.28 Å) and 4 Zr at 3.19 Å", "Zr": "12 Sc (8 at 3.19 and 4 at 3.28 Å) [cuboctahedron]", "O": "6 Sc (2 at 2.20 and 4 at 2.32 Å) [OSc₆ octahedron]"}, "lowest_mixture_of_other_formulas": [{"formula": "Sc", "share_of_atoms": 0.442}, {"formula": "Sc2O3", "space_group": "Ia-3", "share_of_atoms": 0.333, "formation_energy_eV_per_atom": -3.857, "structure_is_from": "the Materials Project"}, {"formula": "ScZr8", "space_group": "P6/mmm", "share_of_atoms": 0.225, "formation_energy_eV_per_atom": -0.02, "structure_is_by_analogy": true}], "energy_above_that_mixture_meV_per_atom": 110}, "notes_on_the_results": {"notes": ["The crystal's relaxation began in space group Pm-3m with 5 atoms in the primitive cell, and didn't keep that symmetry.", "Another structure of this formula, one from Alexandria in space group Cm, lies 74 meV per atom below the crystal. That structure has a formation energy of −1.254 eV per atom and 19.2 Å³ per atom, and is listed with 10 atoms in its primitive cell. On its own mesh of k-points, that structure's gap is zero in r²SCAN (a full calculation may find another magnetic order, and a gap that differs by about 1 eV).", "Against the structure on which the magnetic orders were first compared, the lowest one's relaxation strains the crystal by up to 3.4%."]}, "run_times": {"relaxation_and_ground_state": ["The learned potential PET-MAD, first guess at the structure, which DFT may not use (5 atoms): 16 s on 4 vCPUs (AMD EPYC).", "r²SCAN single point, 9 runs: from 6 s (5 atoms, 500 k-points, light settings) to 24 s (10 atoms, 250 k-points, spin-polarised, light settings) on 4 vCPUs (AMD EPYC), summing to 1.9 min.", "r²SCAN single point (10 atoms, 512 k-points, spin-polarised): 13 s on 16 vCPUs (AMD EPYC).", "r²SCAN relaxation (5 atoms, 500 k-points, spin-polarised, 6 steps): 15 s on 4 vCPUs (AMD EPYC).", "r²SCAN relaxation, 2 runs (10 atoms, spin-polarised): 13 s (192 k-points, 6 steps) and 26 s (512 k-points, 5 steps) on 16 vCPUs (AMD EPYC).", "r²SCAN single point (10 atoms, 6×6×6 k-mesh, spin-polarised, light settings): 53 s on 4 vCPUs (AMD EPYC).", "r²SCAN single point with band energies (10 atoms, 512 k-points, bands at 126 k-points, spin-polarised): 21 s on 16 vCPUs (AMD EPYC).", "Together these used 33 vCPU-minutes."]}}